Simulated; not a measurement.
{"formula": "C22H24O4S2", "space_group": "P-1", "property": "spin–orbit splittings at the band edges", "method": {"name": "r²SCAN with spin–orbit coupling", "program": "dft", "known_error": "In our tests on 11 semiconductors with no atom heavier than tellurium, r²SCAN's split-off energies were typically 5% under the measured ones (in Carrier and Wei, arXiv:cond-mat/0403409), while its gaps are usually too narrow, and its spin splittings have had only one test against measurement (Sakano et al., arXiv:1205.3005)."}, "notes": ["The bands, and so the gap, were made self-consistent with spin–orbit coupling, with no atom moved.", "The crystal has an inversion, which with time reversal keeps every level twofold, so no band's spins are split.", "Coordinates of k are in the reciprocal axes of the conventional cell.", "The remaining notes are on the crystal's structure and ground state.", "In a crystal of molecules, the gap in r²SCAN+rVV10 was typically 35 to 45% narrower than by G₀W₀ in our tests."], "values": {"r²SCAN_gap_without_the_coupling_eV": 2.43, "r²SCAN_gap_with_the_coupling_eV": 2.43, "valence_top_at": "zone-boundary point k = (0, 0, 0.5)", "conduction_bottom_at": "zone-boundary point k = (0.5, 0, −0.5)", "valence_spin_splitting_meV": 0, "valence_spin_splitting_coefficient_α_eV_Å": 0, "conduction_spin_splitting_meV": 0, "conduction_spin_splitting_coefficient_α_eV_Å": 0}, "structure": {"cell": {"a": 7.557, "b": 7.944, "c": 9.429, "alpha": 87.23, "beta": 89.52, "gamma": 61.81}, "sites": [["C", "2i", 0.005, 0.1878, 0.1424], ["C", "2i", 0.0237, 0.8528, 0.7164], ["C", "2i", 0.122, 0.1115, 0.3856], ["C", "2i", 0.1618, 0.7628, 0.9598], ["C", "2i", 0.1835, 0.1887, 0.1042], ["C", "2i", 0.2159, 0.3529, 0.703], ["C", "2i", 0.2802, 0.6688, 0.194], ["C", "2i", 0.3009, 0.113, 0.3488], ["C", "2i", 0.3297, 0.1523, 0.2066], ["C", "2i", 0.4547, 0.0813, 0.4584], ["C", "2i", 0.4896, 0.2493, 0.4772], ["H", "2i", 0.0958, 0.0867, 0.4961], ["H", "2i", 0.0685, 0.4589, 0.737], ["H", "2i", 0.1636, 0.8512, 0.6881], ["H", "2i", 0.2099, 0.2214, 0.6833], ["H", "2i", 0.2072, 0.2187, -0.0055], ["H", "2i", 0.2202, 0.6464, 0.2942], ["H", "2i", 0.32, 0.7835, 0.2], ["H", "2i", 0.3274, 0.325, 0.7862], ["H", "2i", 0.4109, 0.538, 0.1639], ["H", "2i", 0.3828, 0.7846, 0.4532], ["H", "2i", 0.4671, 0.1546, 0.1757], ["H", "2i", 0.4846, 0.6945, 0.6245], ["O", "2i", 0.1201, 0.7231, 0.0915], ["O", "2i", 0.3216, 0.7557, 0.9283], ["S", "2i", 0.267, 0.4533, 0.5423]], "relaxed_in": "r²SCAN+rVV10", "starting_structure": "a measured one from the Crystallography Open Database"}, "ground_state": {"method": "r²SCAN+rVV10", "program": "dft", "energy_above_hull_meV_per_atom": 168, "magnetic_order": "none"}, "notes_on_the_results": {"notes": ["Without the coupling, neither edge is a threefold level that lies clear of the other bands, so no split-off energy is given.", "The remaining notes are on the crystal's structure and ground state.", "Its volume ends 5% smaller than in the measured structure from which it began. The calculation leaves out thermal and zero-point expansion."]}, "run_times": {"this_property": ["r²SCAN single point, 2 runs (52 atoms): 8 s (3×3×3 k-mesh) and 10 s (80 k-points) on 16 vCPUs (AMD EPYC).", "r²SCAN single point with band energies, 2 runs (52 atoms, 3×3×3 k-mesh): 15 s (bands at 59 k-points) and 16 s (bands at 90 k-points) on 16 vCPUs.", "r²SCAN+SOC single point with band energies (52 atoms, 3×3×3 k-mesh, with a search for the band edges over many further k-points): 21 s on 16 vCPUs (AMD EPYC).", "Together these used 19 vCPU-minutes."]}}